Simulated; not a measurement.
{"formula": "In2GaSn", "space_group": "Fm-3m", "property": "plasma frequency and Fermi velocity", "method": {"name": "r²SCAN", "program": "The DFT code and BoltzTraP2 26.3.1", "known_error": "In our tests on 28 metals, its plasma frequencies missed the measured ones by 13% in the median and were mostly too high, most of all in the magnets Fe and FeSn, at 1.7 and 2.6 times the measured."}, "notes": ["BoltzTraP2 interpolated the bands from 455 irreducible k-points. The sums over the Fermi surface are at 300 K, without spin–orbit coupling. The plasma frequency is Drude's, unscreened. All electrons are taken to have one mean free path λ, which isn't calculated. Correlations that make electrons heavier are left out.", "The remaining notes are on the crystal's structure and ground state.", "r²SCAN puts grey tin, the reference for Sn, about 0.1 eV per atom too far below white tin, the metal (against the real difference in Mehl et al., arXiv:2010.07168). So a metal's formation energy can be about 0.1 eV too high for each Sn atom, as our fit to measured intermetallics also finds, with a wide scatter. That changes its energy above the hull only where elemental Sn is a competing phase."], "structure": {"cell": {"a": 7.368}, "sites": [["In", "8c", 0.25, 0.25, 0.25], ["Ga", "4a", 0, 0, 0], ["Sn", "4b", 0.5, 0.5, 0.5]], "relaxed_in": "r²SCAN", "starting_structure": "a calculated one from the Alexandria database"}, "values": {"plasma_frequency_eV": 9.27, "rms_fermi_velocity_1e5_m_per_s": 13.2, "resistivity_times_mean_free_path_1e-16_ohm_m2": 8.01}, "ground_state": {"method": "r²SCAN", "program": "dft", "energy_above_hull_meV_per_atom": 137, "magnetic_order": "none"}, "notes_on_the_results": {"notes": ["On their own k-mesh, these sums have 0.47 states per eV and atom at the Fermi level."]}, "run_times": {"this_property": ["r²SCAN single point with band energies, 7 runs (4 atoms, 432 k-points): from 12 s (bands at 35 k-points) to 31 s (bands at 320 k-points) on 4 vCPUs (Intel Xeon), summing to 2.4 min.", "BoltzTraP2, band interpolation and Boltzmann transport, 4 runs (4 atoms, 5 bands): from 8 s (84 irreducible k-points) to 12 s (455 irreducible k-points) on 4 vCPUs (AMD EPYC), summing to 40 s.", "Together these used 12 vCPU-minutes."]}}